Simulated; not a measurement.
{"formula": "TiW3(PO4)6", "space_group": "P1", "property": "Bader charges", "method": {"name": "r²SCAN+U (U = 1.4 eV on Ti and 3 eV on W), with Bader's analysis of the density", "program": "our DFT code", "known_error": "In our tests on over 100 crystals, our DFT code's and VASP's mean charges of an element differed by 0.01 e in the median, and by about 0.3 e at most, in perchlorates, where our DFT code's match a calculation with all the electrons."}, "notes": ["Sites are numbered by element in the order of the structure's list, and are given only where an element's atoms differ by 0.05 e or more.", "A Bader charge is not an oxidation state: in a salt it's usually smaller, and in an alloy it also counts how the atoms share the space.", "Our own script averages the atoms' charges, and gives any maximum of the density on a bond between two like atoms of a non-metal or metalloid to those atoms.", "The values leave out spin–orbit coupling.", "The remaining notes are on the crystal's structure and ground state.", "The gap in r²SCAN+U may be too narrow, but a U on Mo or W can also open a gap in a crystal that is really a metal.", "The magnetic orders were compared without spin–orbit coupling, which is strong on W, and can change which is lowest.", "r²SCAN+U can choose the wrong magnetic order, or give one to a crystal that really has none.", "With a U, an order of the d orbitals can distort a crystal far more than it really does."], "caution": "The crystal's structure or ground state is in some doubt; see the notes after the results.", "structure": {"cell": {"a": 8.54, "b": 8.574, "c": 8.857, "alpha": 118.51, "beta": 90.44, "gamma": 119.69}, "sites": [["Ti", "1a", 0, 0, 0], ["W", "1a", 0.2128, 0.4219, 0.6447], ["W", "1a", 0.5074, 0.0092, 0.5087], ["W", "1a", 0.7188, 0.4277, 0.151], ["P", "1a", 0.1104, 0.4896, 0.3178], ["P", "1a", 0.3202, 0.2093, 0.8232], ["P", "1a", 0.3946, 0.2199, 0.3257], ["P", "1a", 0.6117, 0.933, 0.832], ["P", "1a", 0.8344, 0.9327, 0.328], ["P", "1a", 0.89, 0.5033, 0.8224], ["O", "1a", 0.0148, 0.1061, 0.4963], ["O", "1a", 0.0511, 0.4642, 0.7788], ["O", "1a", 0.0571, 0.2874, 0.1406], ["O", "1a", 0.102, 0.4579, 0.4744], ["O", "1a", 0.1364, 0.0815, 0.8496], ["O", "1a", 0.2381, 0.1082, 0.1578], ["O", "1a", 0.2975, 0.6806, 0.3525], ["O", "1a", 0.3309, 0.3863, 0.8093], ["O", "1a", 0.3398, 0.0552, 0.6567], ["O", "1a", 0.3646, 0.3676, 0.4957], ["O", "1a", 0.3937, 0.054, 0.3478], ["O", "1a", 0.417, 0.7343, 0.7857], ["O", "1a", 0.4916, 0.3317, 0.9926], ["O", "1a", 0.5854, 0.3718, 0.3185], ["O", "1a", 0.6169, 0.9782, 0.6843], ["O", "1a", 0.644, 0.1241, 0.0131], ["O", "1a", 0.675, 0.9641, 0.3637], ["O", "1a", 0.7129, 0.336, 0.6593], ["O", "1a", 0.7647, 0.8946, 0.8492], ["O", "1a", 0.7731, 0.717, 0.2995], ["O", "1a", 0.8615, 0.4917, 0.9874], ["O", "1a", 0.8728, 0.934, 0.1619], ["O", "1a", 0.9472, 0.5214, 0.297], ["O", "1a", 0.9643, 0.7245, 0.8633]], "relaxed_in": "r²SCAN+U (U = 1.4 eV on Ti and 3 eV on W)", "starting_structure": "a calculated one from the Materials Project"}, "values": {"mean_charges_e": {"Ti": 2.54, "W": 2.94, "P": 3.92, "O": -1.45}, "charges_of_unlike_sites_e": {"W1": 3.06, "W2": 2.71, "W3": 3.06, "O1": -1.45, "O2": -1.38, "O3": -1.47, "O4": -1.47, "O5": -1.46, "O6": -1.49, "O7": -1.5, "O8": -1.44, "O9": -1.48, "O10": -1.41, "O11": -1.47, "O12": -1.45, "O13": -1.42, "O14": -1.44, "O15": -1.49, "O16": -1.46, "O17": -1.48, "O18": -1.49, "O19": -1.44, "O20": -1.44, "O21": -1.48, "O22": -1.48, "O23": -1.37, "O24": -1.46}, "mean_basin_volumes_Å3": {"Ti": 6.6, "W": 10.1, "P": 2.7, "O": 16.1}}, "ground_state": {"method": "r²SCAN+U", "program": "our DFT code", "energy_above_hull_meV_per_atom": 5, "magnetic_order": "antiferromagnetic"}, "notes_on_the_results": {"notes": ["The basins leave out 6% of the cell, where the density is under 0.001 electrons per bohr³.", "The remaining notes are on the crystal's structure and ground state.", "The crystal's relaxation began in space group R3 with 34 atoms in the primitive cell, and didn't keep that symmetry."]}, "run_times": {"this_property": ["Our DFT code, r²SCAN+U single point with Bader charges (68 atoms, 60 k-points, spin-polarised): 21 min on 16 vCPUs (AMD EPYC)."]}}